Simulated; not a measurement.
{"formula": "Li5WO5", "space_group": "C2/m", "property": "altermagnetism and spin splitting", "method": {"name": "r²SCAN+U (U = 3 eV on W)", "program": "dft", "known_error": "Its classing of a given order agreed with a second analysis for all 137 antiferromagnets in our tests, so it is as sure as the calculated order and structure."}, "notes": ["The values leave out spin–orbit coupling.", "The remaining notes are on the crystal's structure and ground state.", "The gap in r²SCAN+U may be too narrow, but a U on Mo or W can also open a gap in a crystal that is really a metal.", "The magnetic orders were compared without spin–orbit coupling, which is strong on W, and can change which is lowest.", "r²SCAN+U can choose the wrong magnetic order, or give one to a crystal that really has none.", "A U can give moments to a compound with one d electron that really has none, as it does the metal SrVO₃, and VO₂, whose ions really pair."], "caution": "The crystal's structure or ground state is in some doubt; see the notes after the results.", "values": {"is_altermagnet": false, "largest_spin_moment_within_a_sphere_μB": 0.41}, "structure": {"cell": {"a": 9.721, "b": 3.995, "c": 5.792, "beta": 110.72}, "sites": [["Li", "2a", 0, 0, 0], ["Li", "4i", 0.2863, 0, 0.1621], ["Li", "4i", 0.3139, 0, 0.6345], ["W", "2c", 0, 0, 0.5], ["O", "2d", 0, 0.5, 0.5], ["O", "4i", 0.1454, 0, 0.3215], ["O", "4i", 0.1567, 0, 0.8132]], "relaxed_in": "r²SCAN+U (U = 3 eV on W)", "starting_structure": "a calculated one, made by putting other elements into a structure from the Materials Project or the Crystallography Open Database and relaxing it with the learned potential PET-OMat"}, "ground_state": {"method": "r²SCAN+U", "program": "dft", "energy_above_hull_meV_per_atom": 43, "magnetic_order": "antiferromagnetic"}, "notes_on_the_results": {"notes": ["In the calculated order, spins are opposed in all of the W–W pairs at 4.00 Å and in half at 5.25 Å. The real crystal's pattern can be another.", "It isn't an altermagnet, since a translation takes one spin's atoms to the other's, which makes the two spins' bands the same at every k-point. None of the orders that were searched is one.", "The remaining notes are on the crystal's structure and ground state.", "The lowest calculated mixture of competing phases rests on the fitted energy of W, with which that metal's compounds are usually off by 0.1 eV for each of its atoms, and seldom by over 0.3. Alloys and other metal-rich compounds of W are left out in r²SCAN+U, and one of them might lower the mixture.", "Against the structure on which the magnetic orders were first compared, the lowest one's relaxation strains the crystal by up to 2.0% and shifts atoms by up to 0.06 Å."]}}